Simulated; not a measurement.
{"formula": "Ca3Ag2Zn9", "space_group": "Immm", "property": "relaxed structure and formation energy", "method": {"name": "r²SCAN", "program": "dft", "known_error": "On alloys and other crystals with few anions or none in our tests, it missed measured formation enthalpies by 0.05 eV per atom and volumes by 1.5% on average. Its competing phases and elements may have used any of our builds. Put on one zero, their energies agreed within 0.13 meV per atom in nine of ten, but about one magnetic run in fifty ended in another state."}, "notes": ["A learned potential took the relaxation's first steps, and DFT finished it. No distortion of lower symmetry was looked for, except any that an order of spins or orbitals brings, so the crystal may be unstable against one.", "The hull is built from a list of measured and predicted phases of these elements, in the same method. Most of those were relaxed by a learned potential and then loosely by DFT, which in a few left the potential's cell as it was.", "In our tests the cohesive energies of 22 transition metals missed by 0.4 eV per atom on average, and a compound carries its elements' errors in proportion.", "The states at the Fermi level are averaged over about 0.1 eV.", "A label such as Ca1 counts that element's sites, in the structure's order.", "The formation energy is relative to fcc Ca, fcc Ag and hcp Zn.", "Our list of phases has no other structure of this formula, so none was compared."], "values": {"formation_energy_eV_per_atom": -0.263, "energy_above_hull_meV_per_atom": 9, "cohesive_energy_eV_per_atom": 2.07, "band_gap_eV": 0.0, "states_at_fermi_level_per_eV_per_atom": 0.36, "unenhanced_sommerfeld_coefficient_mJ_per_K2_per_mol_of_atoms": 0.86, "density_g_per_cm3": 5.92, "volume_Å3_per_atom": 18.53, "magnetic_order": "none", "dimensions_of_bonding": 3, "is_polar": false, "nearest_neighbours_Å": {"Zn–Zn": 2.57, "Ag–Zn": 2.67, "Ca–Zn": 3.06}, "neighbours": {"Ca1": "12 Zn (4 at 3.07 and 8 at 3.41 Å) and 4 Ag at 3.49 Å", "Ca2": "14 Zn at 3.06 to 3.49 Å and 2 Ag at 3.20 Å", "Ag": "8 Zn (2 at 2.67, 2 at 2.79 and 4 at 2.83 Å), 4 Ca (2 at 3.20 and 2 at 3.49 Å) and 1 Ag at 3.42 Å", "Zn1": "4 Zn at 2.58 Å, 4 Ag at 2.79 Å and 4 Ca at 3.49 Å", "Zn2": "4 Zn (3 at 2.58 and 1 at 2.71 Å), 2 Ag at 2.83 Å and 4 Ca (2 at 3.06, 1 at 3.07 and 1 at 3.34 Å)", "Zn3": "4 Zn (1 at 2.57, 2 at 2.58 and 1 at 2.71 Å), 1 Ag at 2.67 Å and 5 Ca (2 at 3.07, 1 at 3.16 and 2 at 3.41 Å)"}, "shortest_distances_of_other_pairs_Å": {"Ca–Ca": 3.95}, "lowest_mixture_of_other_formulas": [{"formula": "CaZn5", "space_group": "P6/mmm", "share_of_atoms": 0.714, "formation_energy_eV_per_atom": -0.263, "structure_is_from": "the Materials Project"}, {"formula": "Ca2Ag3Zn", "space_group": "Cm", "share_of_atoms": 0.286, "formation_energy_eV_per_atom": -0.294, "structure_is_from": "OQMD"}], "energy_above_that_mixture_meV_per_atom": 9}, "structure": {"cell": {"a": 4.415, "b": 8.825, "c": 13.317}, "sites": [["Ca", "2a", 0, 0, 0], ["Ca", "4i", 0, 0, 0.2969], ["Ag", "4h", 0, 0.1937, 0.5], ["Zn", "2d", 0.5, 0, 0.5], ["Zn", "8l", 0, 0.2855, 0.1321], ["Zn", "8l", 0, 0.3544, 0.3305]], "relaxed_in": "r²SCAN", "before_relaxation": {"source": "a calculated one from the Alexandria database", "space_group": "Immm", "cell": {"a": 4.479, "b": 8.955, "c": 13.435}, "sites": [["Ca", "2a", 0, 0, 0], ["Ca", "4i", 0, 0, 0.2972], ["Ag", "4h", 0, 0.191, 0.5], ["Zn", "2d", 0.5, 0, 0.5], ["Zn", "8l", 0, 0.2836, 0.1328], ["Zn", "8l", 0, 0.3562, 0.3305]]}}, "notes_on_the_results": {"notes": ["The relaxed crystal is itself among the listed phases, one from Alexandria.", "No lower state came from starting with parallel spins."]}, "run_times": {"relaxation_and_ground_state": ["The learned potential PET-MAD, first guess at the structure, which DFT may not use (14 atoms): 14 s on 4 vCPUs (AMD EPYC).", "r²SCAN single point, 2 runs (14 atoms): 16 s (135 k-points, light settings) and 23 s (40 k-points, spin-polarised) on 4 vCPUs (AMD EPYC).", "r²SCAN single point, 3 runs (14 atoms): from 8 s (135 k-points, spin-polarised, light settings) to 14 s (400 k-points) on 16 vCPUs (AMD EPYC), summing to 32 s.", "r²SCAN relaxation, 2 runs (14 atoms): 11 s (144 k-points, 5 steps) and 21 s (400 k-points, 4 steps) on 16 vCPUs (AMD EPYC).", "r²SCAN single point with band energies (14 atoms, 189 k-points, bands at 161 k-points): 20 s on 16 vCPUs (AMD EPYC).", "Together these used 26 vCPU-minutes."]}}